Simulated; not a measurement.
{"material": "amorphous Fe₇₃B₁₆Ta₁₁", "nominal_atomic_percent": {"B": 16.0, "Fe": 73.0, "Ta": 11.0}, "how_its_cells_were_made": "The learned potential PET-OMat-S 1.0 cooled 4 melts of about 100 atoms (starting temperature 3400 to 3900 K) at 93 to 110 K/ps, with its pressure corrected to DFT's, to 45% of their starting temperature, and then to 300 K in a few ps. VASP, in r²SCAN at one k-point, with collinear spin from a ferromagnetic start, then relaxed each glass's atoms and volume at 0 K. So fast a quench leaves more disorder than a real glass has, and the composition may really crystallise or unmix.", "cell": "Number 1 of 4. One cell's values scatter about the glass's.", "atoms_in_the_cell": {"B": 15, "Fe": 71, "Ta": 11}, "structure": {"method": "A learned potential's quench, relaxed in r²SCAN by VASP.", "cubic_cell_side_angstrom": 10.381, "positions_angstrom": {"B": [[1.25, 0.91, 1.24], [3.76, 1.43, 3.26], [5.19, 8.53, 4.15], [1.43, 1.24, 8.31], [9.84, 3.36, 0.29], [1.8, 5.71, 1.92], [6.56, 9.58, 0.85], [0.05, 9.25, 3.54], [9.7, 8.23, 2.18], [9.09, 1.07, 6.47], [2.52, 6.82, 4.67], [6.93, 6.15, 0.77], [3.55, 8.16, 4.32], [7.06, 1.26, 3.62], [4.99, 7.31, 8.13]], "Fe": [[6.71, 9.88, 4.64], [1.34, 8.73, 7.88], [9.86, 10.27, 1.81], [1.74, 8.81, 4.76], [7.76, 1.31, 8.15], [0.46, 6.79, 8.99], [5.03, 6.82, 10.35], [2.43, 0.17, 6.73], [10.1, 2.19, 1.98], [1.86, 5.02, 4.03], [3.44, 7.06, 2.41], [4.94, 3.36, 6.31], [9.33, 5.38, 4.74], [0.69, 1.64, 6.21], [8.01, 7.92, 0.44], [5.83, 8.36, 6.43], [3.97, 9.2, 8.08], [6.86, 7.27, 4.34], [7.83, 2.67, 10.11], [7.85, 9.21, 2.56], [2.26, 7.2, 0.34], [3.59, 9.53, 2.86], [3.88, 3.03, 10.24], [9.09, 8.07, 4.57], [10.05, 0.09, 8.1], [6.26, 9.04, 8.95], [2.69, 2.82, 7.57], [10.25, 8.83, 10.21], [7.96, 6.71, 6.36], [4.27, 4.09, 3.88], [9.1, 0.68, 4.29], [1.21, 4.66, 0.17], [1.8, 10.13, 9.82], [6.08, 4.45, 10.27], [2.91, 7.0, 8.49], [8.31, 6.54, 2.47], [3.32, 0.95, 1.25], [2.81, 2.61, 5.09], [8.98, 8.1, 8.16], [5.59, 0.19, 2.48], [1.64, 2.35, 10.1], [0.68, 7.04, 3.37], [8.3, 2.84, 3.57], [7.72, 4.14, 1.68], [3.7, 5.06, 1.08], [1.66, 4.89, 8.28], [5.57, 5.93, 6.47], [7.79, 1.18, 1.64], [0.09, 6.78, 1.01], [0.9, 4.1, 6.13], [7.9, 9.68, 6.64], [5.85, 7.96, 2.18], [4.65, 6.44, 4.38], [5.7, 5.51, 2.34], [7.17, 1.83, 5.83], [9.06, 3.14, 5.91], [3.11, 5.16, 6.11], [3.47, 7.71, 6.35], [5.4, 0.54, 6.98], [5.3, 1.83, 4.52], [0.35, 2.97, 4.15], [10.3, 9.65, 5.88], [3.63, 1.02, 8.96], [5.57, 2.48, 8.46], [4.12, 10.18, 5.05], [1.54, 9.01, 1.77], [9.47, 5.34, 7.45], [6.86, 6.58, 8.7], [8.11, 10.16, 9.93], [5.81, 0.98, 10.32], [9.96, 1.21, 10.18]], "Ta": [[6.81, 4.53, 4.58], [10.15, 4.67, 2.36], [7.3, 4.12, 7.69], [4.37, 4.9, 8.47], [10.12, 3.0, 8.34], [2.37, 3.15, 2.24], [5.5, 2.79, 2.03], [8.86, 5.3, 9.99], [0.78, 6.79, 6.23], [4.15, 9.16, 0.38], [1.54, 0.7, 3.63]]}}, "density": {"method": "The volume that VASP's r²SCAN gave after the learned potential's quench.", "known_error": "Against 31 measured amorphous metals it was 3% high on average, and its root-mean-square error in a change was 9%.", "g_per_cm3": 9.08}}